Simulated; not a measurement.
{"material": "amorphous SiO₂/largely crystalline HfO₂ with an oxide layer of 50% Al and 50% Po", "family": "dipole layers between amorphous silica and largely crystalline hafnia", "design": {"dopant": "Al", "codopant": "Po", "share": 50}, "added_cations_1e14_per_cm2": {"Al": 3.63, "Po": 3.63}, "method": "Learned potentials made this structure. NEP89 quenched the two films, and PET-MAD relaxed them, and then, with every mass set to 25 u, melted the middle of the stack at 5000 K, held it at 3200 K for 4.5 ps, cooled it to 1400 K in 9 ps and then to 100 K, and relaxed it. r²SCAN at 500 eV (PAW, Γ point, dipole correction) then relaxed it for up to 12 steps, towards 0.12 eV/Å. Atoms tagged 0 stayed where the potentials put them, and those tagged 2 moved as one body. The undoped stacks' and crystalline oxides' values were calculated beforehand in the DFT code, with the same PAW files. A threshold shift is the vacuum step of a blank, which is the same stack with a layer of HfO₂, less this stack's.", "check_against_measurements": "This method missed its check: for six elements, differences between mean shifts were 0.32 V off, where 0.25 was allowed and predicting no change gives 0.44. That supports a large change's direction, and not its size. The other quantities are unchecked. Measured with Al alone, in other stacks: +40 mV for each 10¹⁴/cm² (Suarez-Segovia et al., IEEE Electron Device Letters), and +0.12 V for 0.56 nm of its oxide (Zheng et al., IEEE Transactions on Electron Devices, 2022). No measured shift was compared for Po.", "limits": "There is no silicon channel, gate metal or fixed charge, and the layer was put at the interface by hand. The potentials have no explicit long-range electrostatics. PET-MAD's energies favour large dipoles more than r²SCAN's do, so it probably exaggerates differences between layers. The slab's free faces can set its gap. The melt's height is fixed by an assumed volume for each oxide, which the added thickness mostly repeats.", "note": "This is one small glass. Its step scatters from glass to glass by 0.6 to 1.2 V, depending on the layer, so only the mean of many is a prediction. A state's shares are as the DFT code divides it among the atoms, and another division would give other shares.", "zero_of_the_shifts": "The blank only adds HfO₂ to HfO₂, which should shift nothing, yet its vacuum step lies 0.26 ± 0.05 V from that of the stack with no layer, for an unknown cause. So the zero of these shifts is unsure by about that much, and those from the blank were mostly more negative than the measured ones.", "threshold_shift_of_all_cells_V": {"mean": -0.625, "standard_error": 0.078, "cells": 123, "mean_from_the_stack_with_no_layer": -0.358}, "r2SCAN": {"vacuum_step_hafnia_less_silica_eV": 0.217, "slab_gap_eV": 1.345, "highest_filled_state_shares": {"Si": 0.0, "O": 0.95, "Hf": 0.05, "Al": 0.0, "Po": 0.0}, "lowest_empty_state_shares": {"Si": 0.02, "O": 0.46, "Hf": 0.01, "Al": 0.0, "Po": 0.51}, "threshold_shift_V": -2.619, "largest_force_left_eV_per_angstrom": 0.394, "dopants": {"Al": {"effective_coordination_number": 4.01, "oxygen_bond_angstrom": 1.785, "share_of_its_oxygens_on_Si": 0.47, "share_of_its_oxygens_on_Hf": 0.8}, "Po": {"effective_coordination_number": 3.52, "oxygen_bond_angstrom": 2.074, "share_of_its_oxygens_on_Si": 0.31, "share_of_its_oxygens_on_Hf": 0.54}}, "Si_O_Si_bridges": 39, "oxygens_on_one_Si": 18, "O_O_bonds": 0}, "structure_from_the_learned_potentials": {"cell_angstrom": [10.5, 10.5, 29.0], "elements": "Si O O O O O Si Si Si O O Si O O O O Si O Si O O Si Si O O O Si O O Si O O Si Si O Si O Si O O Si Si Si O O O O O Si O O O O O O O O O Si O O O Si O Si O Si O O O Si O Hf Hf Hf O O O O O O O O O O O O Hf Hf Hf O O Hf Hf Hf O Hf Hf O Hf Hf O O O O O Hf O O O Hf Hf O Hf O O O Hf O Hf O O O O O O O O Hf O O O O O O Hf Hf Hf O Hf O O O O O Al Po O O O O O O O Po O Po Po O O O Al O Al Al O", "tags": "1110001011101001010110000001010001111000110010010101001010110110100101012222112221122111111211222121212111221111211122122111122222122121222111221111111111111111111111", "positions_angstrom": [[1.257, 2.482, 13.024], [8.914, 5.18, 9.794], [3.534, 7.388, 9.849], [1.648, 9.165, 5.53], [3.771, 7.743, 5.152], [7.476, 1.032, 5.792], [5.225, 10.124, 14.034], [8.667, 5.42, 8.206], [6.248, 2.093, 12.685], [5.518, 0.239, 15.442], [6.027, 2.689, 11.153], [5.131, 8.196, 5.939], [9.401, 10.031, 12.244], [7.151, 5.95, 8.086], [3.136, 3.356, 7.095], [10.146, 2.406, 13.252], [9.757, 3.975, 6.183], [6.158, 8.843, 13.798], [4.71, 3.02, 7.067], [3.589, 9.709, 13.711], [1.988, 4.264, 9.317], [0.182, 9.459, 6.146], [2.316, 7.725, 5.848], [6.136, 0.165, 7.815], [9.752, 8.157, 5.808], [8.655, 4.036, 7.372], [6.038, 0.501, 6.255], [1.829, 0.955, 12.794], [9.465, 2.635, 5.378], [2.679, 3.845, 10.739], [4.958, 1.707, 6.129], [1.26, 6.576, 5.429], [10.224, 6.617, 5.993], [2.105, 10.396, 14.018], [2.032, 0.657, 15.448], [4.937, 2.126, 10.073], [5.781, 8.632, 9.972], [5.891, 5.716, 7.097], [1.317, 1.88, 8.396], [0.708, 3.971, 6.9], [6.251, 10.069, 9.356], [1.697, 2.292, 15.764], [0.189, 0.71, 8.555], [9.818, 6.382, 7.565], [0.948, 9.251, 13.994], [0.458, 9.828, 7.721], [9.933, 0.17, 5.43], [5.095, 0.527, 10.034], [9.016, 1.282, 6.146], [10.312, 0.456, 10.07], [6.062, 6.858, 5.923], [9.51, 8.409, 10.426], [9.345, 1.273, 7.767], [4.539, 5.926, 7.988], [3.779, 4.919, 11.23], [2.402, 7.455, 7.458], [2.038, 3.018, 14.325], [9.585, 5.311, 5.255], [9.123, 9.978, 10.657], [1.488, 3.51, 11.791], [4.741, 8.423, 7.509], [8.182, 2.569, 15.231], [4.628, 7.574, 16.869], [5.104, 2.772, 8.611], [8.895, 1.694, 14.038], [5.697, 9.625, 5.432], [1.774, 3.389, 7.966], [3.437, 2.413, 10.572], [5.662, 4.224, 6.497], [7.798, 1.642, 12.836], [3.788, 7.325, 8.265], [7.722, 10.416, 9.952], [4.381, 4.548, 23.408], [7.881, 9.801, 23.427], [6.13, 1.884, 22.312], [7.881, 0.769, 22.034], [5.329, 8.895, 17.595], [8.021, 7.492, 16.286], [6.132, 8.506, 23.796], [4.382, 3.295, 21.824], [7.884, 8.55, 21.841], [4.873, 1.339, 17.812], [6.527, 1.866, 20.146], [6.128, 5.696, 23.841], [6.127, 0.45, 23.848], [3.232, 8.077, 16.237], [0.386, 1.004, 18.054], [1.696, 8.638, 17.437], [2.324, 3.165, 18.903], [7.324, 7.35, 14.408], [5.8, 9.918, 20.096], [4.381, 0.768, 22.026], [6.03, 2.761, 18.404], [1.148, 6.044, 19.664], [4.38, 9.802, 23.424], [0.88, 0.769, 22.027], [0.88, 4.55, 23.414], [9.29, 7.754, 18.084], [4.383, 8.548, 21.84], [4.568, 5.46, 19.837], [7.879, 4.548, 23.412], [10.187, 6.168, 12.207], [2.63, 0.452, 23.844], [4.309, 3.749, 18.734], [8.31, 5.825, 18.011], [2.824, 7.2, 20.257], [2.632, 7.138, 22.321], [9.627, 3.256, 23.787], [0.544, 4.245, 18.954], [4.304, 6.697, 18.206], [4.473, 8.608, 19.665], [10.405, 8.219, 12.215], [9.634, 8.509, 23.797], [7.613, 0.091, 19.882], [8.091, 8.92, 18.915], [7.18, 6.323, 12.207], [7.881, 6.024, 22.028], [9.63, 1.887, 22.316], [5.774, 7.104, 20.258], [9.632, 7.139, 22.322], [2.632, 5.697, 23.842], [2.761, 9.57, 18.861], [9.142, 8.052, 13.933], [7.441, 0.676, 17.719], [6.39, 4.13, 16.727], [2.632, 3.257, 23.779], [0.876, 3.296, 21.83], [9.632, 0.452, 23.848], [2.631, 1.885, 22.31], [7.88, 3.296, 21.827], [2.324, 1.619, 20.131], [9.63, 5.697, 23.842], [0.882, 6.021, 22.028], [2.534, 2.863, 16.96], [0.881, 8.547, 21.84], [9.27, 1.669, 17.109], [0.88, 9.803, 23.423], [6.131, 7.139, 22.32], [6.129, 3.254, 23.781], [0.847, 0.154, 19.79], [0.287, 8.907, 19.045], [9.227, 0.393, 14.974], [4.382, 6.021, 22.023], [2.631, 8.509, 23.794], [5.672, 6.763, 15.929], [9.918, 9.287, 14.934], [3.636, 9.064, 11.301], [9.546, 0.938, 20.282], [2.662, 4.757, 20.16], [9.729, 6.679, 20.06], [5.358, 0.744, 12.84], [8.36, 3.03, 18.257], [1.049, 6.812, 17.83], [0.123, 2.532, 15.96], [8.55, 4.575, 19.652], [5.914, 3.249, 13.731], [5.318, 6.3, 10.836], [8.712, 4.967, 11.81], [7.579, 5.351, 14.828], [6.47, 4.576, 19.608], [1.767, 8.452, 11.567], [7.134, 5.809, 16.646], [4.484, 7.428, 12.265], [5.795, 0.064, 17.148], [6.871, 3.739, 15.091], [10.354, 8.892, 16.548]]}, "structure_after_r2SCAN": {"cell_angstrom": [10.5, 10.5, 29.0], "elements": "Si O O O O O Si Si Si O O Si O O O O Si O Si O O Si Si O O O Si O O Si O O Si Si O Si O Si O O Si Si Si O O O O O Si O O O O O O O O O Si O O O Si O Si O Si O O O Si O Hf Hf Hf O O O O O O O O O O O O Hf Hf Hf O O Hf Hf Hf O Hf Hf O Hf Hf O O O O O Hf O O O Hf Hf O Hf O O O Hf O Hf O O O O O O O O Hf O O O O O O Hf Hf Hf O Hf O O O O O Al Po O O O O O O O Po O Po Po O O O Al O Al Al O", "tags": "1110001011101001010110000001010001111000110010010101001010110110100101012222112221122111111211222121212111221111211122122111122222122121222111221111111111111111111111", "positions_angstrom": [[1.176, 2.89, 13.115], [8.964, 5.2, 9.783], [3.534, 7.537, 9.833], [1.648, 9.165, 5.53], [3.771, 7.743, 5.152], [7.476, 1.032, 5.792], [5.16, 10.498, 14.058], [8.667, 5.42, 8.206], [6.184, 2.58, 12.781], [5.624, 0.324, 15.517], [5.973, 2.941, 11.166], [5.131, 8.196, 5.939], [9.329, 10.233, 12.255], [7.151, 5.95, 8.086], [3.136, 3.356, 7.095], [10.047, 2.961, 13.296], [9.757, 3.975, 6.183], [5.965, 9.21, 13.519], [4.71, 3.02, 7.067], [3.501, 10.109, 13.767], [1.976, 4.287, 9.293], [0.182, 9.459, 6.146], [2.316, 7.725, 5.848], [6.136, 0.165, 7.815], [9.752, 8.157, 5.808], [8.655, 4.036, 7.372], [6.038, 0.501, 6.255], [1.69, 1.347, 12.929], [9.465, 2.635, 5.378], [2.714, 3.946, 10.718], [4.958, 1.707, 6.129], [1.26, 6.576, 5.429], [10.224, 6.617, 5.993], [2.01, 10.786, 14.138], [1.975, 1.075, 15.559], [4.943, 2.214, 10.123], [5.863, 8.667, 9.967], [5.891, 5.716, 7.097], [1.317, 1.88, 8.396], [0.708, 3.971, 6.9], [6.268, 10.125, 9.385], [1.493, 2.685, 15.856], [0.189, 0.71, 8.555], [9.818, 6.382, 7.565], [0.835, 9.657, 14.098], [0.458, 9.828, 7.721], [9.933, 0.17, 5.43], [5.168, 0.61, 10.131], [9.016, 1.282, 6.146], [10.346, 0.47, 10.07], [6.062, 6.858, 5.923], [9.506, 8.484, 10.56], [9.345, 1.273, 7.767], [4.539, 5.926, 7.988], [3.878, 5.001, 11.055], [2.402, 7.455, 7.458], [1.882, 3.446, 14.444], [9.585, 5.311, 5.255], [9.113, 10.06, 10.679], [1.534, 3.798, 11.822], [4.741, 8.423, 7.509], [8.013, 3.153, 15.375], [4.284, 8.163, 17.049], [5.104, 2.772, 8.611], [8.828, 2.271, 14.228], [5.697, 9.625, 5.432], [1.774, 3.389, 7.966], [3.418, 2.477, 10.587], [5.662, 4.224, 6.497], [7.764, 2.273, 12.942], [3.788, 7.325, 8.265], [7.757, 10.503, 9.912], [3.997, 5.217, 23.556], [7.497, 10.47, 23.575], [5.747, 2.553, 22.46], [7.497, 1.438, 22.182], [5.0, 9.453, 17.81], [7.707, 8.261, 16.427], [5.749, 9.175, 23.944], [3.998, 3.964, 21.972], [7.501, 9.219, 21.989], [4.808, 1.881, 17.615], [6.218, 2.473, 20.2], [5.745, 6.364, 23.989], [5.744, 1.118, 23.996], [2.903, 8.696, 16.406], [0.237, 2.063, 18.431], [1.368, 9.245, 17.631], [1.777, 3.705, 19.009], [7.145, 7.94, 14.628], [5.423, 10.576, 20.265], [3.997, 1.437, 22.174], [5.584, 3.395, 18.519], [0.74, 6.625, 19.876], [3.996, 10.471, 23.572], [0.497, 1.438, 22.175], [0.497, 5.218, 23.562], [8.924, 8.42, 18.239], [3.999, 9.217, 21.988], [4.123, 6.029, 19.993], [7.496, 5.217, 23.56], [10.038, 6.383, 12.363], [2.247, 1.121, 23.992], [3.856, 4.237, 18.909], [7.912, 6.488, 18.113], [2.445, 7.784, 20.39], [2.249, 7.807, 22.469], [9.244, 3.925, 23.935], [0.022, 4.889, 19.116], [3.925, 7.198, 18.304], [4.125, 9.247, 19.85], [10.323, 8.43, 12.404], [9.25, 9.177, 23.945], [7.282, 0.639, 20.118], [7.65, 9.425, 19.152], [7.118, 6.235, 12.023], [7.498, 6.692, 22.176], [9.246, 2.556, 22.464], [5.349, 7.71, 20.401], [9.248, 7.808, 22.47], [2.249, 6.366, 23.99], [2.366, 10.207, 19.084], [9.029, 8.406, 14.068], [7.412, 1.096, 17.826], [6.032, 4.689, 16.791], [2.248, 3.926, 23.927], [0.492, 3.965, 21.978], [9.248, 1.12, 23.996], [2.247, 2.554, 22.458], [7.496, 3.965, 21.975], [2.026, 2.265, 20.342], [9.247, 6.366, 23.99], [0.499, 6.69, 22.176], [2.174, 3.416, 17.064], [0.497, 9.216, 21.988], [8.997, 2.315, 17.424], [0.497, 10.472, 23.571], [5.748, 7.808, 22.468], [5.746, 3.923, 23.929], [0.542, 0.828, 20.028], [-0.161, 9.741, 19.077], [8.946, 0.796, 14.843], [3.998, 6.69, 22.171], [2.247, 9.178, 23.942], [5.361, 7.407, 16.085], [9.752, 9.784, 14.975], [3.624, 9.026, 11.492], [9.18, 1.55, 20.416], [2.217, 5.308, 20.257], [9.319, 7.317, 20.206], [5.28, 1.262, 13.035], [7.996, 3.707, 18.359], [0.644, 7.481, 18.076], [-0.129, 2.672, 15.911], [8.116, 5.258, 19.771], [5.83, 3.818, 13.734], [5.398, 6.418, 10.774], [8.764, 5.046, 11.778], [7.282, 5.977, 15.024], [6.054, 5.246, 19.677], [1.779, 8.506, 11.815], [6.704, 6.375, 16.814], [4.496, 7.376, 12.284], [5.748, 0.505, 17.249], [6.659, 4.299, 15.199], [10.109, 9.517, 16.631]]}, "run_times": ["melt and quench of 2 cells with the learned potential PET-MAD, 64 runs (166 atoms): 2,505 to 5,119 s each on 4 vCPUs (AMD EPYC, Intel Xeon).", "r²SCAN relaxation, 127 runs (166 atoms): 404 to 3,787 s each on 16 vCPUs (AMD EPYC, Intel Xeon).", "HSE06 single point, 4 runs (166 atoms): 652 to 1,815 s each on 16 vCPUs (AMD EPYC, Intel Xeon)."]}